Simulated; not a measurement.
{"material": "amorphous SiO₂/largely crystalline HfO₂ with an oxide layer of 50% Ba and 50% Tl", "family": "dipole layers between amorphous silica and largely crystalline hafnia", "design": {"dopant": "Tl", "codopant": "Ba", "share": 50}, "added_cations_1e14_per_cm2": {"Ba": 3.63, "Tl": 3.63}, "method": "Learned potentials made this structure. NEP89 quenched the two films, and PET-MAD relaxed them, and then, with every mass set to 25 u, melted the middle of the stack at 5000 K, held it at 3200 K for 4.5 ps, cooled it to 1400 K in 9 ps and then to 100 K, and relaxed it. r²SCAN at 500 eV (PAW, Γ point, dipole correction) then relaxed it for up to 12 steps, towards 0.12 eV/Å. Atoms tagged 0 stayed where the potentials put them, and those tagged 2 moved as one body. The undoped stacks' and crystalline oxides' values were calculated beforehand in the DFT code, with the same PAW files. A threshold shift is the vacuum step of a blank, which is the same stack with a layer of HfO₂, less this stack's.", "check_against_measurements": "This method missed its check: for six elements, differences between mean shifts were 0.32 V off, where 0.25 was allowed and predicting no change gives 0.44. That supports a large change's direction, and not its size. The other quantities are unchecked. No measured shift was compared for Ba. No measured shift was compared for Tl.", "limits": "There is no silicon channel, gate metal or fixed charge, and the layer was put at the interface by hand. The potentials have no explicit long-range electrostatics. PET-MAD's energies favour large dipoles more than r²SCAN's do, so it probably exaggerates differences between layers. The slab's free faces can set its gap. The melt's height is fixed by an assumed volume for each oxide, which the added thickness mostly repeats.", "note": "This is one small glass. Its step scatters from glass to glass by 0.6 to 1.2 V, depending on the layer, so only the mean of many is a prediction. A state's shares are as the DFT code divides it among the atoms, and another division would give other shares.", "zero_of_the_shifts": "The blank only adds HfO₂ to HfO₂, which should shift nothing, yet its vacuum step lies 0.26 ± 0.05 V from that of the stack with no layer, for an unknown cause. So the zero of these shifts is unsure by about that much, and those from the blank were mostly more negative than the measured ones.", "threshold_shift_of_all_cells_V": {"mean": -1.198, "standard_error": 0.087, "cells": 123, "mean_from_the_stack_with_no_layer": -0.944}, "r2SCAN": {"vacuum_step_hafnia_less_silica_eV": -0.111, "slab_gap_eV": 3.247, "highest_filled_state_shares": {"Si": 0.0, "O": 0.59, "Hf": 0.03, "Tl": 0.36, "Ba": 0.01}, "lowest_empty_state_shares": {"Si": 0.06, "O": 0.42, "Hf": 0.02, "Tl": 0.47, "Ba": 0.03}, "threshold_shift_V": -1.494, "largest_force_left_eV_per_angstrom": 0.085, "dopants": {"Ba": {"effective_coordination_number": 5.75, "oxygen_bond_angstrom": 2.727, "share_of_its_oxygens_on_Si": 0.52, "share_of_its_oxygens_on_Hf": 0.57}, "Tl": {"effective_coordination_number": 2.32, "oxygen_bond_angstrom": 2.509, "share_of_its_oxygens_on_Si": 0.45, "share_of_its_oxygens_on_Hf": 0.64}}, "Si_O_Si_bridges": 44, "oxygens_on_one_Si": 8, "O_O_bonds": 0}, "structure_from_the_learned_potentials": {"cell_angstrom": [10.5, 10.5, 30.0], "elements": "Si Si O O Si O O Si O Si Si Si O O O O Si Si O O O O Si O O O O O Si O Si O O O O O Si O Si O Si O O O O O O O O O Si O Si Si Si Si O Si O O O O O Si Si O O O O O O Si O Hf O Hf O O O O O O O O O Hf O Hf Hf O O O O O O Hf Hf O Hf Hf O O O O O O Hf Hf O Hf Hf Hf O O Hf O Hf O O Hf O Hf O O Hf Hf O Hf O O O O O O Hf O O O O Hf O Hf O O Tl Ba Ba Ba O O O Tl Tl O O Ba O Tl", "tags": "01100001000110100010110101011010010101101011100000010111000111101101010122212111112121121221121211112112222111212221222222221211222111221122111111111111111111", "positions_angstrom": [[4.136, 7.156, 6.604], [8.2, 0.578, 11.897], [10.226, 2.902, 10.456], [8.192, 3.64, 8.922], [0.783, 10.255, 6.256], [3.46, 0.611, 9.288], [5.888, 6.121, 8.823], [4.224, 6.413, 11.947], [10.328, 5.417, 8.201], [1.398, 2.364, 6.75], [1.23, 7.497, 6.175], [5.528, 9.089, 16.347], [8.611, 9.572, 11.395], [1.045, 3.868, 6.326], [3.066, 2.696, 10.656], [9.166, 0.664, 9.121], [3.33, 0.616, 7.681], [4.938, 7.411, 9.22], [5.175, 6.558, 13.192], [4.761, 0.127, 7.142], [6.144, 1.526, 15.151], [5.928, 7.699, 17.093], [5.347, 4.935, 7.801], [3.218, 0.389, 11.999], [4.253, 4.158, 8.71], [6.811, 9.397, 15.274], [7.31, 9.97, 7.357], [1.17, 6.412, 10.315], [9.439, 8.189, 11.17], [4.71, 5.647, 6.485], [7.327, 2.999, 10.253], [0.608, 2.029, 8.131], [0.932, 1.259, 5.621], [1.123, 0.787, 10.401], [3.703, 7.352, 8.163], [3.988, 4.966, 11.297], [5.804, 9.42, 7.425], [5.752, 3.219, 10.395], [9.635, 5.904, 13.218], [8.168, 1.87, 6.976], [0.004, 1.57, 9.538], [9.794, 10.191, 6.852], [9.353, 1.619, 12.456], [7.267, 0.293, 13.189], [2.845, 7.238, 12.268], [0.265, 6.257, 5.732], [1.03, 7.616, 7.805], [5.348, 8.243, 6.357], [2.071, 10.156, 7.274], [5.714, 8.797, 8.929], [7.937, 3.423, 7.349], [7.422, 1.402, 10.715], [8.584, 0.428, 7.599], [2.727, 1.08, 10.658], [4.224, 3.735, 10.263], [1.319, 7.108, 11.808], [6.418, 3.913, 7.172], [10.377, 4.962, 6.639], [2.784, 7.264, 5.747], [4.758, 7.446, 10.794], [0.477, 8.502, 11.667], [7.994, 3.768, 11.508], [9.955, 4.282, 12.889], [0.256, 6.779, 8.97], [7.321, 0.443, 14.87], [8.922, 6.889, 12.047], [2.973, 2.084, 7.051], [9.534, 7.694, 9.606], [0.846, 8.879, 5.405], [0.695, 6.383, 13.119], [8.918, 4.305, 6.394], [9.466, 3.158, 11.865], [3.477, 0.322, 24.531], [10.097, 7.32, 23.068], [5.963, 2.07, 22.767], [8.593, 5.721, 20.44], [5.961, 5.569, 22.775], [4.62, 0.364, 20.957], [7.375, 0.308, 20.721], [7.025, 2.326, 19.22], [4.202, 9.067, 15.45], [1.151, 8.026, 17.284], [0.712, 9.068, 22.775], [2.96, 1.605, 15.827], [0.709, 5.571, 22.781], [0.606, 7.274, 19.018], [9.556, 3.859, 20.802], [2.184, 2.071, 24.159], [5.902, 0.265, 19.36], [8.726, 3.819, 24.536], [8.686, 2.075, 22.572], [7.1, 9.099, 18.943], [9.689, 5.809, 18.748], [3.439, 2.077, 22.575], [9.749, 2.171, 18.776], [10.097, 3.82, 23.064], [5.62, 3.866, 18.961], [4.53, 1.858, 18.758], [8.698, 1.899, 20.434], [0.619, 3.821, 18.91], [5.962, 9.069, 22.772], [5.578, 10.498, 17.238], [1.786, 5.549, 18.852], [3.438, 9.068, 22.579], [3.475, 3.819, 24.534], [8.684, 5.569, 22.579], [2.183, 5.569, 24.164], [3.074, 2.089, 20.32], [2.029, 2.458, 18.642], [8.567, 9.094, 20.426], [2.183, 9.068, 24.163], [3.249, 9.151, 20.558], [8.726, 0.322, 24.526], [8.724, 7.32, 24.538], [7.432, 9.068, 24.16], [9.891, 7.299, 20.932], [10.1, 0.32, 23.059], [6.284, 3.818, 24.585], [3.434, 5.569, 22.578], [7.434, 2.071, 24.156], [3.474, 7.319, 24.532], [4.85, 0.32, 23.061], [6.287, 0.322, 24.585], [1.034, 3.818, 24.591], [3.133, 5.569, 20.405], [7.432, 5.568, 24.162], [8.72, 0.746, 15.545], [4.702, 1.775, 16.605], [1.037, 0.321, 24.586], [1.034, 7.322, 24.595], [6.284, 7.32, 24.588], [4.584, 3.776, 20.762], [7.342, 7.337, 20.643], [2.003, 3.832, 20.73], [4.846, 3.819, 23.06], [8.686, 9.066, 22.577], [4.604, 7.264, 20.957], [4.508, 5.688, 18.9], [0.712, 2.072, 22.772], [4.847, 7.318, 23.062], [2.162, 0.23, 20.128], [5.824, 7.351, 19.254], [7.05, 5.266, 19.162], [2.096, 7.516, 20.391], [1.758, 0.288, 14.081], [0.888, 0.346, 17.783], [4.992, 9.32, 12.964], [8.443, 3.117, 16.674], [9.85, 0.292, 20.946], [4.55, 9.032, 19.086], [5.455, 3.598, 16.974], [2.966, 6.912, 16.221], [1.86, 3.887, 15.285], [9.778, 8.884, 18.843], [8.861, 6.038, 14.589], [8.713, 7.84, 16.576], [0.294, 3.86, 16.954], [6.398, 4.834, 14.2]]}, "structure_after_r2SCAN": {"cell_angstrom": [10.5, 10.5, 30.0], "elements": "Si Si O O Si O O Si O Si Si Si O O O O Si Si O O O O Si O O O O O Si O Si O O O O O Si O Si O Si O O O O O O O O O Si O Si Si Si Si O Si O O O O O Si Si O O O O O O Si O Hf O Hf O O O O O O O O O Hf O Hf Hf O O O O O O Hf Hf O Hf Hf O O O O O O Hf Hf O Hf Hf Hf O O Hf O Hf O O Hf O Hf O O Hf Hf O Hf O O O O O O Hf O O O O Hf O Hf O O Tl Ba Ba Ba O O O Tl Tl O O Ba O Tl", "tags": "01100001000110100010110101011010010101101011100000010111000111101101010122212111112121121221121211112112222111212221222222221211222111221122111111111111111111", "positions_angstrom": [[4.136, 7.156, 6.604], [8.199, 0.582, 11.848], [10.23, 2.915, 10.436], [8.192, 3.64, 8.922], [0.783, 10.255, 6.256], [3.46, 0.611, 9.288], [5.888, 6.121, 8.823], [4.191, 6.398, 11.947], [10.328, 5.417, 8.201], [1.398, 2.364, 6.75], [1.23, 7.497, 6.175], [5.358, 9.071, 16.158], [8.604, 9.579, 11.339], [1.045, 3.868, 6.326], [3.052, 2.682, 10.65], [9.166, 0.664, 9.121], [3.33, 0.616, 7.681], [4.938, 7.411, 9.22], [5.159, 6.562, 13.166], [4.761, 0.127, 7.142], [6.206, 1.574, 15.08], [5.775, 7.69, 16.898], [5.347, 4.935, 7.801], [3.2, 0.352, 11.982], [4.253, 4.158, 8.71], [6.656, 9.387, 15.104], [7.31, 9.97, 7.357], [1.156, 6.405, 10.306], [9.428, 8.196, 11.13], [4.71, 5.647, 6.485], [7.308, 3.0, 10.244], [0.608, 2.029, 8.131], [0.932, 1.259, 5.621], [1.115, 0.776, 10.385], [3.703, 7.352, 8.163], [3.96, 4.957, 11.282], [5.804, 9.42, 7.425], [5.735, 3.211, 10.386], [9.583, 5.916, 13.186], [8.168, 1.87, 6.976], [0.003, 1.573, 9.539], [9.794, 10.191, 6.852], [9.345, 1.621, 12.41], [7.258, 0.298, 13.12], [2.815, 7.222, 12.257], [0.265, 6.257, 5.732], [1.03, 7.616, 7.805], [5.348, 8.243, 6.357], [2.071, 10.156, 7.274], [5.714, 8.797, 8.929], [7.937, 3.423, 7.349], [7.408, 1.401, 10.671], [8.584, 0.428, 7.599], [2.716, 1.065, 10.661], [4.206, 3.725, 10.263], [1.292, 7.109, 11.8], [6.418, 3.913, 7.172], [10.377, 4.962, 6.639], [2.784, 7.264, 5.747], [4.717, 7.428, 10.778], [0.463, 8.504, 11.627], [7.982, 3.762, 11.489], [9.931, 4.295, 12.863], [0.256, 6.779, 8.97], [7.286, 0.402, 14.797], [8.898, 6.899, 11.995], [2.973, 2.084, 7.051], [9.529, 7.699, 9.565], [0.846, 8.879, 5.405], [0.642, 6.399, 13.1], [8.918, 4.305, 6.394], [9.457, 3.167, 11.841], [3.382, 0.341, 24.317], [10.002, 7.338, 22.853], [5.868, 2.089, 22.553], [8.523, 5.733, 20.227], [5.865, 5.588, 22.56], [4.532, 0.386, 20.738], [7.282, 0.326, 20.504], [6.957, 2.34, 18.984], [4.057, 9.04, 15.224], [1.099, 8.049, 17.11], [0.616, 9.087, 22.561], [2.956, 1.622, 15.584], [0.614, 5.589, 22.566], [0.524, 7.277, 18.826], [9.478, 3.875, 20.594], [2.089, 2.09, 23.945], [5.815, 0.279, 19.152], [8.63, 3.838, 24.322], [8.591, 2.094, 22.358], [7.03, 9.121, 18.701], [9.606, 5.82, 18.526], [3.344, 2.096, 22.361], [9.688, 2.197, 18.573], [10.001, 3.839, 22.85], [5.533, 3.892, 18.758], [4.467, 1.886, 18.551], [8.612, 1.922, 20.227], [0.574, 3.823, 18.684], [5.866, 9.088, 22.558], [5.406, 10.48, 17.031], [1.716, 5.566, 18.629], [3.342, 9.087, 22.364], [3.38, 3.838, 24.32], [8.588, 5.588, 22.365], [2.088, 5.587, 23.95], [2.997, 2.098, 20.116], [1.976, 2.46, 18.419], [8.478, 9.118, 20.214], [2.087, 9.087, 23.948], [3.16, 9.165, 20.354], [8.63, 0.341, 24.312], [8.629, 7.338, 24.323], [7.337, 9.087, 23.946], [9.811, 7.313, 20.713], [10.005, 0.339, 22.845], [6.189, 3.837, 24.371], [3.339, 5.588, 22.363], [7.338, 2.09, 23.942], [3.379, 7.338, 24.318], [4.754, 0.339, 22.847], [6.191, 0.34, 24.371], [0.939, 3.837, 24.377], [3.048, 5.585, 20.203], [7.336, 5.587, 23.948], [8.686, 0.563, 15.518], [4.647, 1.816, 16.432], [0.942, 0.34, 24.371], [0.939, 7.341, 24.381], [6.188, 7.339, 24.374], [4.5, 3.789, 20.553], [7.267, 7.357, 20.412], [1.918, 3.844, 20.504], [4.751, 3.838, 22.846], [8.591, 9.085, 22.363], [4.521, 7.27, 20.745], [4.421, 5.7, 18.691], [0.617, 2.09, 22.558], [4.751, 7.336, 22.847], [2.082, 0.243, 19.916], [5.739, 7.358, 19.06], [6.97, 5.256, 18.982], [2.018, 7.523, 20.185], [1.863, -0.028, 14.14], [0.784, 0.334, 17.61], [5.024, 9.301, 12.83], [8.394, 3.09, 16.532], [9.757, 0.32, 20.719], [4.48, 9.037, 18.899], [5.356, 3.658, 16.769], [2.876, 6.759, 16.196], [1.784, 3.835, 14.996], [9.706, 8.905, 18.646], [8.79, 6.058, 14.538], [8.622, 7.978, 16.437], [0.264, 3.839, 16.715], [6.311, 4.851, 14.261]]}, "run_times": ["melt and quench of 2 cells with the learned potential PET-MAD, 64 runs (158 atoms): 1,939 to 5,186 s each on 4 vCPUs (AMD EPYC, Intel Xeon).", "r²SCAN relaxation, 123 runs (158 atoms): 122 to 1,612 s each on 16 vCPUs (AMD EPYC, Intel Xeon).", "HSE06 single point, 4 runs (158 atoms): 371 to 1,193 s each on 16 vCPUs (AMD EPYC, Intel Xeon)."]}